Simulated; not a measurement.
{"formula": "Sr2ScAg3Sb4", "space_group": "P-4m2", "property": "Mössbauer parameters", "of": {"nucleus": "121Sb"}, "method": {"name": "r²SCAN+rVV10", "program": "dft", "known_error": "In our tests its isomer shifts missed 16 measured ones by 0.5 mm/s on average, and its quadrupole couplings missed 83 measured ones of various elements, three of them Sb's, by 10% in the median."}, "notes": ["The parameters are for atoms at rest. Velocities are for the γ ray of 37.13 keV. The coupling is eQVzz, for the ground level's tabulated quadrupole moment Q of −543 mb (Stone, IAEA, INDC(NDS)-0833, 2021). A site's number counts its element's sites in the structure's order.", "The isomer shift is against InSb, from the density at the nucleus by a straight line that is fitted to the measured shifts of 16 sites. In our tests that line put InSb itself at +0.47 mm/s, and not at zero. How well it ranks similar crystals hasn't been tested.", "Spin–orbit coupling is left out, which can move the gradients at and beside Sb. In our tests it moved some heavy elements' by next to nothing, and Bi's in Bi₂Se₃ by over half."], "values": {"sites": {"Sb1": {"isomer_shift_mm_per_s": -1.61, "quadrupole_coupling_mm_per_s": 9.27, "Vzz_1e21_V_per_m2": -21.1, "asymmetry": 0, "Vzz_axis": "along c"}, "Sb2": {"isomer_shift_mm_per_s": -1.55, "quadrupole_coupling_mm_per_s": 9.89, "Vzz_1e21_V_per_m2": -22.6, "asymmetry": 0, "Vzz_axis": "along c"}, "Sb3": {"isomer_shift_mm_per_s": 1.5, "quadrupole_coupling_mm_per_s": 7.14, "Vzz_1e21_V_per_m2": -16.3, "asymmetry": 0.64, "Vzz_axis": "at right angles to c"}}, "mean_isomer_shift_mm_per_s": -0.04}, "structure": {"cell": {"a": 4.776, "c": 11.686}, "sites": [["Sr", "2g", 0, 0.5, 0.2735], ["Sc", "1a", 0, 0, 0], ["Ag", "1b", 0.5, 0.5, 0], ["Ag", "2g", 0, 0.5, 0.6314], ["Sb", "1c", 0.5, 0.5, 0.5], ["Sb", "1d", 0, 0, 0.5], ["Sb", "2g", 0, 0.5, 0.8622]], "relaxed_in": "r²SCAN+rVV10", "starting_structure": "a calculated one from the Alexandria database"}, "ground_state": {"method": "r²SCAN+rVV10", "program": "dft", "energy_above_hull_meV_per_atom": 133, "magnetic_order": "none"}, "notes_on_the_results": {"notes": ["By Löwdin's projections, Sb1's valence shell holds 1.71 s and 3.67 p electrons, of which the p orbital along the axis of Vzz holds 1.40 electrons, and the two across it 1.14 each on average; Sb2's valence shell holds 1.70 s and 3.68 p electrons, of which the p orbital along the axis of Vzz holds 1.41 electrons, and the two across it 1.14 each on average; Sb3's valence shell holds 1.57 s and 4.10 p electrons, of which the p orbital along the axis of Vzz holds 1.42 electrons, and the two across it 1.34 each on average. These counts move charge from anions to cations, so they compare only between sites with like neighbours, and to about 0.03 electron. In our tests such counts followed large changes of a gradient, but not always those of about 10%. In a few test crystals an s electron was worth about −19 mm/s of shift, and a p electron +1."]}, "run_times": {"this_property": ["r²SCAN+rVV10 single point with electric field gradients, 2 runs (10 atoms): 28 s (726 k-points) and 39 s (1,440 k-points) on 16 vCPUs (Intel Xeon).", "r²SCAN+rVV10 single point (10 atoms, 384 k-points): 82 s on 4 vCPUs (Intel Xeon).", "Together these used 23 vCPU-minutes."]}}